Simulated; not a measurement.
{"formula": "Nd2B5", "space_group": "C2/c", "property": "Bader charges", "method": {"name": "r²SCAN, with Bader's analysis of the density", "program": "our DFT code", "known_error": "In our tests on ten compounds of lanthanides with 4f in the core, our DFT code's charge on the lanthanide was 0.03 to 0.08 e higher than VASP's, and no other element's differed by more."}, "notes": ["Sites are numbered by element in the order of the structure's list, and are given only where an element's atoms differ by 0.05 e or more.", "A Bader charge is not an oxidation state: in a salt it's usually smaller, and in an alloy it also counts how the atoms share the space.", "Our own script averages the atoms' charges, and gives any maximum of the density on a bond between two like atoms of a non-metal or metalloid to those atoms.", "Electrons between the atoms, as in an electride, count as an atom's unless the density has a maximum there.", "The remaining notes are on the crystal's structure and ground state.", "Nd is calculated as trivalent, with its 4f electrons held in the core, so their moment and levels are left out. Its PAW file is pslibrary's, regenerated with an added f projector that was set by agreement with VASP."], "caution": "The crystal's structure or ground state is in some doubt; see the notes after the results.", "structure": {"cell": {"a": 15.202, "b": 7.292, "c": 7.33, "beta": 109.47}, "sites": [["Nd", "8f", 0.1183, 0.0627, 0.2217], ["Nd", "8f", 0.1185, 0.4284, 0.5964], ["B", "8f", 0.0429, 0.2447, 0.8507], ["B", "8f", 0.1601, 0.2494, 0.9383], ["B", "8f", 0.2488, 0.2896, 0.1701], ["B", "8f", 0.2493, 0.3424, 0.4072], ["B", "8f", 0.2497, 0.4212, 0.9601]], "relaxed_in": "r²SCAN", "starting_structure": "a calculated one from the Materials Project"}, "values": {"mean_charges_e": {"Nd": 1.41, "B": -0.56}, "charges_of_unlike_sites_e": {"B1": -0.87, "B2": -0.45, "B3": -0.5, "B4": -0.51, "B5": -0.48}, "mean_basin_volumes_Å3": {"Nd": 21.4, "B": 10.6}}, "ground_state": {"method": "r²SCAN", "program": "our DFT code", "energy_above_hull_meV_per_atom": 0, "magnetic_order_without_4f_moments": "ferromagnetic", "kind_of_order_is_decided_in_this_method": false}, "notes_on_the_results": {"notes": ["The remaining notes are on the crystal's structure and ground state.", "Learned potentials relaxed some other structures of this formula and put them higher, and DFT didn't calculate them, so one may still be lower.", "DFT often gives a metal weak moments, outside its 4f shells, that the real one lacks, so this one's may not be real."]}, "run_times": {"this_property": ["Our DFT code, r²SCAN single point with Bader charges, 2 runs (28 atoms, 245 k-points, spin-polarised): 2.1 to 2.4 min each on 16 vCPUs (AMD EPYC)."]}}